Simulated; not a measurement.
{"formula": "FeRhAs", "space_group": "P2_1/m", "property": "Bader charges", "method": {"name": "r²SCAN, with Bader's analysis of the density", "program": "our DFT code", "known_error": "In our tests on over 100 crystals, our DFT code's and VASP's mean charges of an element differed by 0.01 e in the median, and by about 0.3 e at most, in perchlorates, where our DFT code's match a calculation with all the electrons."}, "notes": ["A Bader charge is not an oxidation state: in a salt it's usually smaller, and in an alloy it also counts how the atoms share the space.", "Our own script averages the atoms' charges, and gives any maximum of the density on a bond between two like atoms of a non-metal or metalloid to those atoms.", "Electrons between the atoms, as in an electride, count as an atom's unless the density has a maximum there.", "The remaining notes are on the crystal's structure and ground state.", "r²SCAN puts the magnetic metals Cr, Fe and Co too low in energy beside many of their compounds, so one that has been made can seem unstable, most of all where that element is among its competing phases.", "In square sheets of Fe in tetrahedra, r²SCAN gives moments that are too large, and often a gap. Real crystals with such sheets are mostly metals, with smaller moments or, as in FeSe and LiFeAs, no magnetic order.", "r²SCAN can give a metal moments that are too large, or that the real one lacks, and can choose the wrong order."], "caution": "The crystal's structure or ground state is in some doubt; see the notes after the results.", "structure": {"cell": {"a": 3.625, "b": 3.555, "c": 6.409, "beta": 92.28}, "sites": [["Fe", "2e", 0.2228, 0.25, 0.0085], ["Rh", "2e", 0.7591, 0.25, 0.6371], ["As", "2e", 0.7349, 0.25, 0.2644]], "relaxed_in": "r²SCAN", "starting_structure": "a guess, made by putting other elements into another crystal's structure, and relaxing or resizing it with learned potentials"}, "values": {"mean_charges_e": {"Fe": 0.43, "Rh": -0.11, "As": -0.32}, "mean_basin_volumes_Å3": {"Fe": 10.5, "Rh": 15.8, "As": 15.0}}, "ground_state": {"method": "r²SCAN", "program": "our DFT code", "energy_above_hull_meV_per_atom": 141, "magnetic_order": "antiferromagnetic"}, "notes_on_the_results": {"notes": ["The remaining notes are on the crystal's structure and ground state.", "The crystal's relaxation began in space group P4/nmm with 6 atoms in the primitive cell, and didn't keep that symmetry.", "Learned potentials relaxed some other structures of this formula and put them higher, and DFT didn't calculate them, so one may still be lower.", "Against the structure on which the magnetic orders were first compared, the lowest one's relaxation strains the crystal by up to 2.7% and shifts atoms by up to 0.11 Å."]}, "run_times": {"this_property": ["Our DFT code, r²SCAN single point with Bader charges (12 atoms, 540 k-points, spin-polarised): 42 s on 16 vCPUs (AMD EPYC)."]}}